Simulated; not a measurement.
{"formula": "Y4MnGe8", "space_group": "Pmm2", "property": "Bader charges", "method": {"name": "r²SCAN, with Bader's analysis of the density", "program": "our DFT code", "known_error": "In our tests on over 100 crystals, our DFT code's and VASP's mean charges of an element differed by 0.01 e in the median, and by about 0.3 e at most, in perchlorates, where our DFT code's match a calculation with all the electrons."}, "notes": ["Sites are numbered by element in the order of the structure's list, and are given only where an element's atoms differ by 0.05 e or more.", "A Bader charge is not an oxidation state: in a salt it's usually smaller, and in an alloy it also counts how the atoms share the space.", "Our own script averages the atoms' charges, and gives any maximum of the density on a bond between two like atoms of a non-metal or metalloid to those atoms.", "Electrons between the atoms, as in an electride, count as an atom's unless the density has a maximum there.", "The remaining notes are on the crystal's structure and ground state.", "r²SCAN can give a metal moments that are too large, or that the real one lacks, and can choose the wrong order."], "structure": {"cell": {"a": 3.961, "b": 4.12, "c": 16.55}, "sites": [["Y", "1a", 0, 0, 0], ["Y", "1b", 0, 0.5, 0.4901], ["Y", "1c", 0.5, 0, 0.2082], ["Y", "1d", 0.5, 0.5, 0.7027], ["Mn", "1a", 0, 0, 0.7828], ["Ge", "1a", 0, 0, 0.354], ["Ge", "1a", 0, 0, 0.6365], ["Ge", "1b", 0, 0.5, 0.1551], ["Ge", "1b", 0, 0.5, 0.8635], ["Ge", "1c", 0.5, 0, 0.5405], ["Ge", "1c", 0.5, 0, 0.8673], ["Ge", "1d", 0.5, 0.5, 0.0583], ["Ge", "1d", 0.5, 0.5, 0.3446]], "relaxed_in": "r²SCAN", "starting_structure": "a calculated one from the Alexandria database"}, "values": {"mean_charges_e": {"Y": 1.65, "Mn": 0.17, "Ge": -0.85}, "charges_of_unlike_sites_e": {"Ge1": -0.66, "Ge2": -1.2, "Ge3": -0.95, "Ge4": -0.69, "Ge5": -0.86, "Ge6": -0.72, "Ge7": -1.01, "Ge8": -0.67}, "mean_basin_volumes_Å3": {"Y": 15.8, "Mn": 14.1, "Ge": 24.1}}, "ground_state": {"method": "r²SCAN", "program": "our DFT code", "energy_above_hull_meV_per_atom": 55, "magnetic_order": "antiferromagnetic"}, "run_times": {"this_property": ["Our DFT code, r²SCAN single point with Bader charges (26 atoms, 180 k-points, spin-polarised): 2.2 min on 16 vCPUs (AMD EPYC)."]}}